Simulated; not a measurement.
{"formula": "Sc2ZrZn9", "space_group": "R-3m", "property": "Bader charges", "method": {"name": "r²SCAN, with Bader's analysis of the density", "program": "our DFT code", "known_error": "In our tests on over 100 crystals, our DFT code's and VASP's mean charges of an element differed by 0.01 e in the median, and by about 0.3 e at most, in perchlorates, where our DFT code's match a calculation with all the electrons."}, "notes": ["Sites are numbered by element in the order of the structure's list, and are given only where an element's atoms differ by 0.05 e or more.", "A Bader charge is not an oxidation state: in a salt it's usually smaller, and in an alloy it also counts how the atoms share the space.", "Our own script averages the atoms' charges, and gives any maximum of the density on a bond between two like atoms of a non-metal or metalloid to those atoms.", "Electrons between the atoms, as in an electride, count as an atom's unless the density has a maximum there.", "The remaining notes are on the crystal's structure and ground state.", "r²SCAN can give a metal moments that are too large, or that the real one lacks, and can choose the wrong order."], "values": {"mean_charges_e": {"Sc": 1.47, "Zr": 1.32, "Zn": -0.47}, "charges_of_unlike_sites_e": {"Zn1": -0.63, "Zn2": -0.29, "Zn3": -0.51}, "mean_basin_volumes_Å3": {"Sc": 12.2, "Zr": 17.7, "Zn": 16.6}}, "structure": {"cell": {"a": 5.196, "c": 24.561}, "sites": [["Sc", "6c", 0, 0, 0.1396], ["Zr", "3a", 0, 0, 0], ["Zn", "3b", 0, 0, 0.5], ["Zn", "6c", 0, 0, 0.3345], ["Zn", "18h", 0.1634, 0.8366, 0.2496]], "relaxed_in": "r²SCAN", "starting_structure": "a calculated one from the Alexandria database"}, "ground_state": {"method": "r²SCAN", "program": "our DFT code", "energy_above_hull_meV_per_atom": 34, "magnetic_order": "antiferromagnetic"}, "run_times": {"this_property": ["Our DFT code, r²SCAN single point with Bader charges (24 atoms, 256 k-points, spin-polarised): 2.0 min on 16 vCPUs (AMD EPYC)."]}}